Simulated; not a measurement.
{"formula": "Sr2CuZn3Sn4", "space_group": "P-4m2", "property": "Bader charges", "method": {"name": "r²SCAN, with Bader's analysis of the density", "program": "our DFT code", "known_error": "In our tests on over 100 crystals, our DFT code's and VASP's mean charges of an element differed by 0.01 e in the median, and by about 0.3 e at most, in perchlorates, where our DFT code's match a calculation with all the electrons."}, "notes": ["Sites are numbered by element in the order of the structure's list, and are given only where an element's atoms differ by 0.05 e or more.", "A Bader charge is not an oxidation state: in a salt it's usually smaller, and in an alloy it also counts how the atoms share the space.", "Our own script averages the atoms' charges, and gives any maximum of the density on a bond between two like atoms of a non-metal or metalloid to those atoms.", "Electrons between the atoms, as in an electride, count as an atom's unless the density has a maximum there.", "The values leave out spin–orbit coupling."], "values": {"mean_charges_e": {"Sr": 1.4, "Cu": -0.28, "Zn": -0.16, "Sn": -0.51}, "charges_of_unlike_sites_e": {"Zn1": -0.04, "Zn2": -0.22, "Sn1": -0.38, "Sn2": -0.37, "Sn3": -0.64}, "mean_basin_volumes_Å3": {"Sr": 20.4, "Cu": 18.7, "Zn": 19.6, "Sn": 29.9}}, "structure": {"cell": {"a": 4.587, "c": 11.3}, "sites": [["Sr", "2g", 0, 0.5, 0.2375], ["Cu", "1a", 0, 0, 0], ["Zn", "1b", 0.5, 0.5, 0], ["Zn", "2g", 0, 0.5, 0.6427], ["Sn", "1c", 0.5, 0.5, 0.5], ["Sn", "1d", 0, 0, 0.5], ["Sn", "2g", 0, 0.5, 0.8745]], "relaxed_in": "r²SCAN", "starting_structure": "a calculated one from the Alexandria database"}, "ground_state": {"method": "r²SCAN", "program": "our DFT code", "energy_above_hull_meV_per_atom": 28, "magnetic_order": "none"}, "run_times": {"this_property": ["Our DFT code, r²SCAN single point with Bader charges (10 atoms, 384 k-points): 38 s on 4 vCPUs (AMD EPYC)."]}}